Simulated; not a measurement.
{"formula": "C8H8ClNO", "space_group": "Cc", "property": "orbital make-up of the electronic states", "method": {"name": "r²SCAN+rVV10, with Löwdin's projections of the states", "program": "our DFT code", "known_error": "In our tests on 61 crystals, our DFT code and VASP agreed within 0.05 eV on a centre and 1 point on a share nine times in ten, but another choice of orbitals often changes a share by 10 to 60% of itself, and typically moves a centre by 0.1 eV, or by 0.3 for an early metal's d and 0.7 for a metal's p."}, "notes": ["Our DFT code projects the states on free atoms' orbitals, made orthogonal by Löwdin's method, and our own script averages over energy, so counts and shares are approximate.", "A shell's centre is the mean energy of the middle 80% of its filled states, over all its element's atoms, and its marks are the means around their 10% and 90% points. Its count includes its share of the bonds, so a formally empty shell has one too.", "Energies are from the valence-band top, and states are counted down to −12 eV. A shell may have gaps between its marks, so its centre is a mean and needn't be a level. Weight in a distant band can pull a mark far out, and the centre too.", "The shares of the highest filled and the lowest empty state are means over any states that are degenerate with them. Those within 0.3 eV can differ, since a flatter band nearby can outweigh that state.", "The rest of the states lies in shells that aren't named, such as most elements' outer s, or in no orbital, as between the atoms.", "The remaining notes are on the crystal's structure and ground state.", "In a crystal of molecules, the gap in r²SCAN+rVV10 was typically 35 to 45% narrower than by G₀W₀ in our tests."], "caution": "Some of these results are doubtful; see the notes after them.", "structure": {"cell": {"a": 4.91, "b": 18.236, "c": 8.577, "beta": 98.08}, "sites": [["C", "4a", 0, 0.0189, 0], ["C", "4a", 0.0738, 0.1197, 0.8296], ["C", "4a", 0.1561, 0.2614, 0.4728], ["C", "4a", 0.2374, 0.0383, 0.0994], ["C", "4a", 0.2616, 0.1989, 0.3798], ["C", "4a", 0.3123, 0.1392, 0.9301], ["C", "4a", 0.3951, 0.098, 0.0658], ["C", "4a", 0.4187, 0.4399, 0.365], ["H", "4a", 0.0123, 0.1518, 0.724], ["H", "4a", 0.0805, 0.3878, 0.6428], ["H", "4a", 0.0966, 0.1599, 0.3425], ["H", "4a", 0.2328, 0.4542, 0.2871], ["H", "4a", 0.3005, 0.0067, 0.2054], ["H", "4a", 0.3393, 0.2193, 0.2749], ["H", "4a", 0.3774, 0.4726, 0.0277], ["H", "4a", 0.3972, 0.2188, 0.7727], ["O", "4a", 0.2397, 0.2734, 0.6125], ["N", "4a", 0.46, 0.1995, 0.8843], ["Cl", "4a", 0.0336, 0.3498, 0.9936]], "relaxed_in": "r²SCAN+rVV10", "starting_structure": "a measured one from the Crystallography Open Database"}, "values": {"filled_shells": {"C 2p": {"electrons_per_atom": 2.7, "centre_eV": -4.9, "lower_mark_eV": -9.1, "upper_mark_eV": -0.9}, "H 1s": {"electrons_per_atom": 0.7, "centre_eV": -6.0, "lower_mark_eV": -9.8, "upper_mark_eV": -3.0}, "O 2p": {"electrons_per_atom": 4.7, "centre_eV": -3.66, "lower_mark_eV": -7.5, "upper_mark_eV": -1.1}, "N 2p": {"electrons_per_atom": 3.7, "centre_eV": -6.01, "lower_mark_eV": -10.6, "upper_mark_eV": -1.0}, "Cl 3p": {"electrons_per_atom": 5.1, "centre_eV": -3.08, "lower_mark_eV": -6.0, "upper_mark_eV": -2.1}}, "shares_within_0.3_eV_of_the_valence_band_top_percent": {"C 2p": 71, "N 2p": 19, "O 2p": 8, "Cl 3p": 1, "H 1s": 1, "the rest": 1}, "shares_within_0.3_eV_of_the_conduction_band_bottom_percent": {"C 2p": 77, "O 2p": 11, "H 1s": 4, "N 2p": 2, "the rest": 6}, "shares_of_the_highest_filled_state_percent": {"C 2p": 74, "N 2p": 17, "O 2p": 7, "the rest": 1}, "shares_of_the_lowest_empty_state_percent": {"C 2p": 77, "O 2p": 11, "H 1s": 5, "N 2p": 1, "the rest": 5}}, "ground_state": {"method": "r²SCAN+rVV10", "program": "our DFT code", "energy_above_hull_meV_per_atom": 234, "magnetic_order": "none"}, "notes_on_the_results": {"notes": ["What a shell has below the lowest energy that is counted, as in the 2s bands of N, O and F, is left out, so its count can be short. That limit may run through a band here, so the marks and centres of N 2p may depend on it.", "The remaining notes are on the crystal's structure and ground state.", "Its volume ends 8% smaller than in the measured structure from which it began. The calculation leaves out thermal and zero-point expansion."]}, "run_times": {"this_property": ["Our DFT code, r²SCAN+rVV10 single point with density of states (38 atoms, 108 k-points, 1,008-point k-mesh for the density of states): 1.9 min on 16 vCPUs (AMD EPYC)."]}}